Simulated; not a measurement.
{"formula": "LuY3O6", "space_group": "C2", "property": "point defect", "of": {"defect": "Yb on Y's site", "site": ["Y", "4c", 0.2174, 0.5319, 0.4671]}, "method": {"name": "r²SCAN supercell at one k-point, searched from several starting structures in PBEsol, corrected for its size, and set against HSE06's band edges", "program": "VASP 6.6.1, with our DFT code for the band edges and the permittivity, and pydefect 0.10.1 for the correction", "known_error": "Levels of a 4f shell weren't checked against measurement, but in r²SCAN Eu's lay 1.1 and 2.9 eV nearer the valence band, in two crystals, than an empirical model of spectra puts them; formation energies were 0.5 eV off for Schottky and Frenkel pairs, nearly all in halides, and a like calculation of neutral oxygen vacancies was 0.8 eV off."}, "notes": ["Charges from +1 to −1 were calculated, in a supercell of 80 atoms whose images lie 10.5 Å apart. There, at one mean-value k-point, away from Γ, VASP relaxed eleven defect structures with PBEsol, and then, with r²SCAN, the best at each charge that the defect held. A relaxation stops, often at its first step in the second functional, once it is predicted to gain under 4 meV more in the first or 8 meV in the second, and that gain is counted. One that runs out of steps may have up to 50 meV left. The size correction (after Kumagai and Oba) uses a static permittivity of 12.7 to 12.9 by axis. Of three sites it is on the one that is lowest at a charge of −1, by 0.01 and 0.08 eV in PBEsol. Its other charges were started only there, and on another site its levels may differ. Of the seven sites that Y has, only three were calculated.", "Each charge's spin was chosen at a k-point that splits degenerate levels, and in PBEsol unless another came close there, so a higher one may be the true one. Only the nearest neighbours are listed, so longer bonds may be left out.", "The remaining notes are on the crystal's structure and ground state.", "The gap in r²SCAN is typically 20 to 30% too narrow, by our tests."], "caution": "Some of these results are doubtful; see the notes after them.", "values": {"stable_charges": null, "transition_levels": null, "formation_energy_with_fermi_level_at_valence_band_top_eV": null, "formation_energy_with_fermi_level_in_mid_gap_eV": null}, "structure": {"cell": {"a": 14.913, "b": 10.548, "c": 10.543, "beta": 134.99}, "sites": [["Lu", "2a", 0, 0, 0], ["Lu", "2a", 0, 0.498, 0], ["Lu", "4c", 0.249, 0.2819, 0.2166], ["Y", "2b", 0, 0.0636, 0.5], ["Y", "2b", 0, 0.5656, 0.5], ["Y", "4c", 0.0009, 0.2808, 0.2478], ["Y", "4c", 0.0005, 0.7827, 0.7504], ["Y", "4c", 0.2174, 0.5319, 0.4671], ["Y", "4c", 0.2187, 0.0319, 0.969], ["Y", "4c", 0.249, 0.7819, 0.2809], ["O", "4c", 0.0959, 0.6501, 0.2038], ["O", "4c", 0.0981, 0.4119, 0.4879], ["O", "4c", 0.0995, 0.1517, 0.995], ["O", "4c", 0.1017, 0.9104, 0.7087], ["O", "4c", 0.128, 0.9249, 0.2778], ["O", "4c", 0.1285, 0.423, 0.9793], ["O", "4c", 0.1301, 0.1409, 0.4787], ["O", "4c", 0.1305, 0.6427, 0.7814], ["O", "4c", 0.1395, 0.8818, 0.0202], ["O", "4c", 0.1409, 0.1842, 0.7626], ["O", "4c", 0.1417, 0.3798, 0.2587], ["O", "4c", 0.1432, 0.6863, 0.5239]], "relaxed_in": "r²SCAN", "starting_structure": "a guess, made by putting other elements into another crystal's structure, and relaxing or resizing it with learned potentials"}, "ground_state": {"method": "r²SCAN", "program": "our DFT code", "energy_above_hull_meV_per_atom": 2, "magnetic_order": "none"}, "notes_on_the_results": {"notes": ["The band edges are HSE06's, by our DFT code, 5.6 eV apart. Aligned by the mean electrostatic potential, HSE06's valence-band top lies 0.84 eV below r²SCAN's, and its conduction-band bottom 0.24 eV above r²SCAN's, whose gap is 4.51 eV with the supercell's settings. Unless it is said below, a deep level stays put while those edges move, so its depth changes by that edge's shift.", "The defect's levels aren't settled, since at a charge of +1 a run didn't finish or didn't settle.", "The study goes on without counting those runs of the defect, so none of the numbers below is settled. As the Fermi level rises through the gap, the defect's charge goes from +1 to 0, then −1. (+1/0) lies 0.96 eV above the valence-band top and 4.63 eV below the conduction-band bottom. (0/−1) lies 4.25 eV above the valence-band top and 1.34 eV below the conduction-band bottom. A missing state could only deepen the acceptor level.", "At a charge of −1, it has 6 O at 2.25 to 2.41 Å, where Y had 6 O at 2.23 to 2.33 Å. At a charge of 0, with one unpaired electron and 95% of the atoms' spin on one Yb, it has 6 O at 2.20 to 2.30 Å, where Y had 6 O at 2.23 to 2.33 Å. At a charge of +1, with two unpaired electrons and 53% of the atoms' spin on one Yb, it has 6 O at 2.16 to 2.27 Å, where Y had 6 O at 2.23 to 2.33 Å.", "Formation energy, not settled: 0.11 eV with the Fermi level in mid-gap (−0.85 eV at the valence-band top and −1.23 eV at the conduction-band bottom), under the conditions of growth that favour the defect most, with chemical potentials, counted from the elements at 0 K, of −3.25 eV for Yb and −4.25 eV for Y, in equilibrium with solid Y₂O₃ from the Materials Project and solid Yb₂O₃ from the Materials Project. Where the energy is below zero, the defect would form until it had moved the Fermi level. These energies put the crystal 2 meV per atom above its competing phases of other formulas, which is within the functional's error, so it is taken as level with them, which narrows the chemical potentials' range or fixes them.", "At a charge of −1 the defect can capture a hole from the valence-band top, which frees 4.25 eV. Its luminescence isn't settled, since its levels aren't, so these numbers are only for information. The atoms then move, by 1.1 amu^½ Å in mass-weighted distance, and give 0.64 eV to phonons, so the emission peaks at 3.61 eV. Of that relaxation, 0.34 eV is the correction for the cell's size, mostly for the ions' polarisation beyond it. The motion and its forces are only those within the cell. By the forces that set off that motion, the phonons' mean energy is 71 meV, and so the Huang–Rhys factor is 9.1. That makes the band 0.50 eV wide at half its height in the cold, and 0.54 eV at 300 K. The two states' parabolas cross 5.1 eV up, which is the classical barrier to capture without light. Any error in HSE06's gap passes into these energies.", "At a charge of +1 at least one starting structure didn't settle, or rearranged the whole cell, and is left out. Where Yb has a partly filled d or f shell, its levels are less sure, since r²SCAN misplaces such a shell. Spin–orbit coupling is left out, though it is strong in the f shell of Yb."]}, "run_times": {"this_property": ["Our DFT code, r²SCAN single point (40 atoms, 24 k-points): 16 s on 16 vCPUs (AMD EPYC).", "Our DFT code, HSE06 single point with band energies (40 atoms, 2×2×2 k-mesh, bands at 2 k-points): 5.1 min on 16 vCPUs (AMD EPYC).", "Our DFT code, r²SCAN single point with band energies (40 atoms, 32 k-points, bands at 4 k-points): 25 s on 16 vCPUs (AMD EPYC).", "Our DFT code, r²SCAN DFPT Γ-point phonons, permittivity and Born charges with their ground state (40 atoms, 24 k-points, further k-points of its own for the field's response): 5.0 min on 16 vCPUs (AMD EPYC).", "pydefect, finite-size charge corrections, 11 runs: 2 to 3 s each on 4 vCPUs, summing to 25 s.", "Its runs, timed or not, include those on the perfect crystal, and any on an element, but not those behind its hull of competing phases."]}}